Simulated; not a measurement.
{"formula": "Nb3Mn", "space_group": "Cmcm", "property": "relaxed structure and formation energy", "method": {"name": "r²SCAN", "program": "dft", "known_error": "On magnetic metals in our tests, it missed measured formation enthalpies by 0.08 eV per atom and volumes by 2% on average. Its competing phases and elements may have used any of our builds. Put on one zero, their energies agreed within 0.13 meV per atom in nine of ten, but about one magnetic run in fifty ended in another state."}, "notes": ["A learned potential took the relaxation's first steps, and DFT finished it. No distortion of lower symmetry was looked for, except any that an order of spins or orbitals brings, so the crystal may be unstable against one.", "The hull is built from a list of measured and predicted phases of these elements, in the same method. Most of those were relaxed by a learned potential and then loosely by DFT, which in a few left the potential's cell as it was.", "In our tests the cohesive energies of 22 transition metals missed by 0.4 eV per atom on average, and a compound carries its elements' errors in proportion.", "The states at the Fermi level are averaged over about 0.1 eV.", "A label such as Nb1 counts that element's sites, in the structure's order.", "The formation energy is relative to bcc Nb and antiferromagnetic δ-Mn (lower in r²SCAN than its usual form).", "r²SCAN can give a metal moments that are too large, or that the real one lacks, and can choose the wrong order."], "structure": {"cell": {"a": 6.419, "b": 9.23, "c": 4.536}, "sites": [["Nb", "4c", 0, 0.1289, 0.25], ["Nb", "8g", 0.2498, 0.8757, 0.25], ["Mn", "4c", 0, 0.6224, 0.25]], "relaxed_in": "r²SCAN", "before_relaxation": {"source": "a guess, made by putting other elements into a known structure and scaling its cell", "space_group": "Cmcm", "cell": {"a": 6.391, "b": 8.984, "c": 4.508}, "sites": [["Nb", "4c", 0, 0.1202, 0.25], ["Nb", "8g", 0.2489, 0.8753, 0.25], ["Mn", "4c", 0, 0.6276, 0.25]]}}, "values": {"formation_energy_eV_per_atom": 0.061, "energy_above_hull_meV_per_atom": 75, "cohesive_energy_eV_per_atom": 5.57, "band_gap_eV": 0.0, "states_at_fermi_level_per_eV_per_atom": 0.87, "unenhanced_sommerfeld_coefficient_mJ_per_K2_per_mol_of_atoms": 2.04, "density_g_per_cm3": 8.25, "volume_Å3_per_atom": 16.8, "magnetic_order": "antiferromagnetic", "kind_of_order_is_decided_in_this_method": true, "net_moment_μB_per_formula_unit": 0.0, "dimensions_of_bonding": 3, "is_polar": false, "nearest_neighbours_Å": {"Nb–Mn": 2.78, "Nb–Nb": 2.78}, "neighbours": {"Nb1": "10 Nb (8 at 2.78 to 2.83 and 2 at 3.29 Å) and 4 Mn (2 at 3.21 and 2 at 3.23 Å)", "Nb2": "10 Nb (4 at 2.78 to 2.83 and 6 at 3.21 to 3.25 Å) and 4 Mn (2 at 2.78, 1 at 2.79 and 1 at 2.84 Å)", "Mn": "12 Nb (8 at 2.78 to 2.84 and 4 at 3.21 to 3.23 Å) and 2 Mn at 3.20 Å"}, "lowest_mixture_of_other_formulas": [{"formula": "Nb", "share_of_atoms": 0.625}, {"formula": "NbMn2", "space_group": "Ama2", "share_of_atoms": 0.375, "formation_energy_eV_per_atom": -0.037}], "energy_above_that_mixture_meV_per_atom": 75}, "notes_on_the_results": {"notes": ["Another structure of this formula, one built by analogy in space group Fm-3m, lies 7 meV per atom above the crystal."]}, "run_times": {"relaxation_and_ground_state": ["The learned potential PET-OMat, first guess at the structure, which DFT may not use (8 atoms): 7 s on 4 vCPUs (AMD EPYC).", "r²SCAN single point, 3 runs (8 atoms, spin-polarised): from 36 s (72 k-points) to 68 s (240 k-points, light settings) on 4 vCPUs (Intel Xeon), summing to 2.8 min.", "r²SCAN relaxation, 6 runs: from 6 s (8 atoms, 256 k-points, 7 steps) to 41 s (16 atoms, 144 k-points, spin-polarised, 8 steps) on 16 vCPUs, summing to 2.6 min.", "r²SCAN single point, 7 runs (8 atoms, light settings): from 10 s (240 k-points) to 32 s (216 k-points, spin-polarised) on 4 vCPUs, summing to 2.2 min.", "r²SCAN single point, 13 runs (spin-polarised): from 5 s (16 atoms, 120 k-points, light settings) to 28 s (16 atoms, 108 k-points, light settings) on 16 vCPUs, summing to 3.1 min.", "r²SCAN single point with band energies (16 atoms, 336 k-points, bands at 174 k-points, spin-polarised): 39 s on 16 vCPUs (Intel Xeon).", "Together these used 2.0 vCPU-hours."]}}